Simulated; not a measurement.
{"property": "capture of carriers at a defect's level", "host": "Hf₀.₅Zr₀.₅O₂ in hafnia's polar orthorhombic form, with Hf and Zr in alternate (001) planes", "formula": "HfZrO4", "space_group": "Pc", "defect": "Al on a site of Hf next to Mg on a site of Hf", "symbol": "Al_Hf–Mg_Hf", "level": "(0/-1)", "method": "Every value is calculated by DFT, and not measured, in our plane-wave PAW DFT code. Each is under its method's name: the screened hybrid HSE06; DD-r²SCAN, which is r²SCAN with a share of 1/ε∞ = 0.205 of unscreened exact exchange; the middle-range hybrid HISS; or plain r²SCAN, whose gap is too narrow. The cell has 144 sites, on r²SCAN's lattice, with one mean-value k-point and smooth cutoffs centred on 510 eV (HSE06 and HISS) and 540 eV (DD-r²SCAN and r²SCAN). Each charge's start came from a search of many sites, shapes and spins in r²SCAN and HSE06, on an earlier build. HSE06 relaxed those starts. To find two states that a downhill path joins, one charge's structure is then given the other charge and relaxed. Each method relaxed both states at those spins, and followed each along the line through the minima, with closed shells kept unpolarised. Lower electronic states were searched for at both minima's structures, and not at the other points. The points take a looser SCF tolerance than the default, which moved a test's energy by under 0.2 meV. Where the carrier leaves its orbital on the defect, the difference of the two curves is extended as a straight line. Levels have Kumagai and Oba's correction (Phys. Rev. B 89, 195205), and count from that method's own band edges. The ions beyond the cell are added, as a second vibration that a point charge displaces, to the relaxation energies, Huang–Rhys factors, light, barriers and cross-sections. Cross-sections follow Alkauskas, Yan and Van de Walle (Phys. Rev. B 90, 075202), on each method's anharmonic curves. All take HSE06's electron–phonon coupling with the bands within 26 meV of the edge, uncorrected for the cell's charge, and a point charge's Sommerfeld factor at HSE06's harmonic mean mass. That analysis is by our own code. There is no spin–orbit coupling, dispersion term, vibrational entropy or narrowing of the gap by vibrations.", "lab_check": {"result": "This kind missed most of the marks that were set before it was compared with measurements. Only its levels passed. The figures are HSE06's, mostly for Si, Ge and GaN, and no gate oxide or silicon nitride was checked.", "levels": "Passed in HSE06 and DD-r²SCAN, and missed in the other two. 55 of 57 were found, and missed by 0.13 eV on average (10% of the gap), and by up to 0.67. DD-r²SCAN's missed by 0.13, HISS's by 0.18 and r²SCAN's by 0.28. Differences within a host missed by 0.14 eV, which is 90% of their mean size, though those over 0.2 eV had the right sign in 93% of pairs. The only three in oxides (Ga₂O₃ and ZnO) were all about 0.4 eV too shallow (34 to 71% of their depth). HSE06's gaps of GaN and AlN are 8% too narrow, and the other hybrids' 5 to 16% too wide. Oxides' gaps may be further off.", "relaxation_energies": "Missed. 20 were too large by 0.17 eV on average (53% of the measured mean), as an offset and not a factor, and the other hybrids' were larger still. In GaN about 0.07 eV of that comes from how the measured ones are defined. Changes within a host were good to 28%, and those over 0.1 eV had the right sign in 96% of pairs. Ten phonon energies were 37% too low, largely as they leave out the ions beyond the cell.", "light": "Missed. All 16 energies were too low, by 0.45 eV on average (17%; DD-r²SCAN's missed by 12% and HISS's by 11%) and by up to 1.3 in ZnO, though changes over 0.2 eV within a host all had the right sign. Ten widths in GaN were within 11% on average, but their order was unreliable.", "cross_sections": "Missed badly. 30 of 44 got a value. The 16 that release under three times their relaxation energy were off by a median factor of 10, and by up to 10⁵. The other 14 were off by a median factor of about 6,000, and by up to 10¹⁰ or more, nearly all too low, as were all 7 at attractive centres.", "barriers": "Missed. The cross-sections' own had a value for only 11, which missed by 0.02 eV on average, or as much as their size. Of the 16 classical barriers on the curves, 8 were under 0.1 eV, and the rest were 0.12 to 2.3 eV. So a high barrier or a small cross-section here doesn't show that the real capture is slow."}, "known_error": "A random sample, of 69 levels of 25 defects, was repeated in HSE06 in a cell about twice as large, at one k-point. In gaps over 2 eV the levels moved by 0.3% of the gap on average, the relaxation energies by 1.5% of their mean and the barriers by 5% of theirs. In narrower gaps those were 1.3%, 7% and 27%, the last mostly in a few cases. Cross-sections typically moved under twofold, but at worst by over 10⁵ (in Ge). By the later, fuller set of those repeats, about one in nine distances between the minima, and one in seven Huang–Rhys factors, moved by 10% or more. Searching 26 crossings in all coordinates changed their barriers by about 20% of their mean, and lowered 5 by over 0.1 eV. In a small cell, VASP's HSE06 repeated 172 sums of the two relaxation energies to 0.3% of their mean in the wider gaps, and to 0.5% in the narrower. In one more it ended in another electronic state, and was 55% higher. A barrier that rests on an extended curve is rough. Searching 61 defects again, with three times the random moves, found a lower state at 7 of their 183 stable charges (4%).", "definitions": "Q is the mass-weighted distance along the straight line from the higher charge's minimum (x = 0) to the lower's (x = 1). A charge's relaxation energy is its energy at the other's structure above its own minimum. Its phonon energy is from the cell's curvature along Q about that minimum, and its Huang–Rhys factor counts the phonons in its relaxation. A barrier on the curves is the least classical energy at which the two states meet, with the carrier at its band's edge. Tunnelling or a crossing off the line can make a real activation energy far lower, and a repulsive centre's field adds to it. Marcus's is (released − λ)²/4λ, for the mean relaxation energy λ, where the two are within twofold. A capture is inverted if it releases more than the final charge's relaxation energy. Light's energies are vertical ones, between the level and that band's edge. They're given where they lie in the gap and both charges keep the carrier on the defect, and don't show that it glows. A width is at half height, for a Gaussian. It takes one vibration along the line for all those in the cell, and so is narrower than they would give wherever soft and stiff ones both take part. A cross-section is for direct capture by many phonons alone, into one final structure, and is the coefficient over √(3kT/m), with the density-of-states mass. It leaves out capture through excited or hydrogen-like states, other vibrations, Auger capture and light, so a real one can be far larger. The carrier is taken to be in its band, though many oxides trap holes by themselves. A host's atom between the sites, with an empty site beside it, has sometimes just swung aside by about 1 Å, with its bonds whole. A small v is a vacancy.", "notes_with_values_in_HSE06_unless_they_name_another_method": ["In this host HSE06 traps a hole with no defect, about 0.35 eV from its band's edge. So a defect binds one only by as much as its level is deeper than that.", "Some of these results are doubtful; see the notes after them."], "band_gap_eV": {"HSE06": 5.62, "DD-r²SCAN": 6.33, "HISS": 6.49, "r²SCAN": 4.47}, "level_above_valence_band_eV": {"HSE06": 1.18, "DD-r²SCAN": 1.55, "HISS": 1.66, "r²SCAN": 0.5}, "distance_between_the_minima_u½Å": {"HSE06": 3.35, "DD-r²SCAN": 3.23, "HISS": 3.23, "r²SCAN": 3.15}, "longest_move_of_an_atom_Å": {"HSE06": 0.46, "DD-r²SCAN": 0.42, "HISS": 0.39, "r²SCAN": 0.44}, "part_of_each_relaxation_energy_from_ions_beyond_the_cell_eV": 0.29, "states": [{"charge": 0, "net_spin_μB": 1, "structure_in_HSE06": "One O lies between the sites, with 1 O at 1.45 Å, 1 Al at 1.84 Å and 1 Zr at 2.65 Å. One Al lies 0.63 Å from a 7-fold site of Hf, with 5 O at 1.82 to 1.91 Å. One Mg lies on a 7-fold site of Hf, with 6 O at 2.01 to 2.33 Å. A 3-fold site of O is empty, 1.23 Å from the O, 2.51 Å from the Al and 2.32 Å from the Mg. Of the host's other atoms, these have drawn together: O–Hf from 3.44 to 2.60 Å.", "relaxation_is_a_rough_one_from_an_extended_curve_in": "r²SCAN", "relaxation_energy_eV": {"HSE06": 1.27, "DD-r²SCAN": 1.35, "HISS": 1.53, "r²SCAN": 1.12}, "phonon_energy_meV": {"HSE06": 32, "DD-r²SCAN": 33, "HISS": 34, "r²SCAN": 29}, "Huang_Rhys_factor": {"HSE06": 34.0, "DD-r²SCAN": 36.0, "HISS": 40.0, "r²SCAN": 32.0}}, {"charge": -1, "net_spin_μB": 0, "structure_in_HSE06": "One O lies between the sites, with 1 O at 1.45 Å, 1 Al at 1.85 Å and 1 Zr at 2.52 Å. One Al lies 0.57 Å from a 7-fold site of Hf, with 5 O at 1.82 to 1.95 Å. One Mg lies on a 7-fold site of Hf, with 6 O at 2.00 to 2.34 Å. A 3-fold site of O is empty, 1.18 Å from the O, 2.48 Å from the Al and 2.33 Å from the Mg.", "relaxation_energy_eV": {"HSE06": 1.66, "DD-r²SCAN": 1.65, "HISS": 1.72, "r²SCAN": 1.43}, "phonon_energy_meV": {"HSE06": 30, "DD-r²SCAN": 32, "HISS": 33, "r²SCAN": 30}, "Huang_Rhys_factor": {"HSE06": 49.0, "DD-r²SCAN": 47.0, "HISS": 47.0, "r²SCAN": 42.0}}], "electron_capture": {"reaction": "Al_Hf–Mg_Hf(0) + e⁻ → Al_Hf–Mg_Hf(-1)", "centre": "neutral", "energy_released_eV": {"HSE06": 4.44, "DD-r²SCAN": 4.78, "HISS": 4.83, "r²SCAN": 3.97}, "barrier_rests_on_an_extended_curve_in": "HSE06, DD-r²SCAN and HISS", "Marcus's_barrier_eV": {"HSE06": 1.51, "DD-r²SCAN": 1.78, "HISS": 1.59, "r²SCAN": 1.42}, "emitted_light_eV": {"HSE06": 2.78, "DD-r²SCAN": 3.12, "HISS": 3.12, "r²SCAN": 2.54}, "its_width_at_0_K_eV": {"HSE06": 0.63, "DD-r²SCAN": 0.63, "HISS": 0.64, "r²SCAN": 0.6}, "absorbed_light_that_frees_the_carrier_eV": {"DD-r²SCAN": 6.13, "HISS": 6.36}, "direct_multiphonon_cross_section_at_300_K_cm²": {"HSE06": "under 1e-24", "DD-r²SCAN": "under 1e-24", "HISS": "under 1e-24", "r²SCAN": "under 1e-24"}, "in_HSE06": {"coupling_eV_per_u½Å": 0.0074, "coupling_taken_at": "Al_Hf–Mg_Hf(0)", "Sommerfeld_factor_at_300_K": 1.0}}, "hole_capture": {"reaction": "Al_Hf–Mg_Hf(-1) + h⁺ → Al_Hf–Mg_Hf(0)", "centre": "attractive", "energy_released_eV": {"HSE06": 1.18, "DD-r²SCAN": 1.55, "HISS": 1.66, "r²SCAN": 0.5}, "barrier_rests_on_an_extended_curve_in": "DD-r²SCAN, HISS and r²SCAN", "barrier_on_the_curves_eV": {"HSE06": 0.0, "DD-r²SCAN": 0.01, "HISS": 0.0, "r²SCAN": 0.09}, "Marcus's_barrier_eV": {"HSE06": 0.01, "DD-r²SCAN": 0.0, "HISS": 0.0, "r²SCAN": 0.12}, "emitted_light_eV": {"DD-r²SCAN": 0.2, "HISS": 0.13}, "absorbed_light_that_frees_the_carrier_eV": {"HSE06": 2.84, "DD-r²SCAN": 3.21, "HISS": 3.38, "r²SCAN": 1.93}, "doubts_on_the_cross_section": "A value over 1.7e-14 cm² passes what s-wave scattering allows at 300 K, so it only shows that the capture is very fast.", "direct_multiphonon_cross_section_at_300_K_cm²": {"HSE06": 2.4e-13, "DD-r²SCAN": 1.7e-13, "HISS": 1.8e-13, "r²SCAN": 6.1e-15}, "its_range_among_the_hybrids_in_decades": 0.1, "in_HSE06": {"coupling_eV_per_u½Å": 0.026, "coupling_taken_at": "Al_Hf–Mg_Hf(0)", "Sommerfeld_factor_at_300_K": 9.0, "coefficient_at_300_K_cm³_per_s": 1.8e-06, "cross_section_cm²": {"150 K": 5.5e-13, "450 K": 1.4e-13}, "its_activation_energy_near_300_K_eV": -0.03}}, "agreement_between_methods": {"the_level_lies": {"in the gap's lower half": "HSE06, DD-r²SCAN, HISS and r²SCAN"}, "the_lower_barrier_on_the_curves_is": {"the hole's": "HSE06, DD-r²SCAN, HISS and r²SCAN"}, "the_electron's_capture_is": {"inverted": "HSE06, DD-r²SCAN, HISS and r²SCAN"}, "the_hole's_capture_is": {"not inverted": "HSE06 and r²SCAN", "inverted": "DD-r²SCAN and HISS"}, "range_of_λ_among_the_hybrids_as_percent_of_its_mean": 10}, "atoms_in_HSE06": {"orbital_that_takes_the_carrier": "By Löwdin's projections at x = 0.5 and one k-point, which can make like atoms differ, it has 52% on O12 (mostly p) and 27% on O15 (mostly p), and 33% on the half of the atoms that is furthest from the defect.", "bonds_and_near_distances_that_change_most_Å_from_0_to_-1": ["O12–Hf1 2.599 → 3.103", "O12–O15 2.17 → 2.65", "Zr2–O12 2.110 → 1.960", "Zr1–O1 2.645 → 2.519", "O13–Zr2 2.129 → 2.252", "Zr3–O14 2.225 → 2.330", "Zr3–O12 2.086 → 1.986"], "columns": "atom | place at x = 0, in Å from the defect's middle | move to x = 1, in Å | moments at x = 0 and 1, in μB | Bader charges likewise", "nearest_atoms": ["O1 | 1.09 0.10 -0.24 | -0.03 -0.03 -0.12 | 0.01 0.00 | -0.83 -0.82", "Al1 | 0.80 1.85 0.21 | 0.01 -0.05 0.04 | 0.00 0.00 | 2.58 2.58", "Mg1 | -1.89 -1.49 0.44 | -0.01 0.00 0.00 | 0.00 0.00 | 1.77 1.77", "O2 | 2.53 0.15 -0.44 | -0.02 -0.03 -0.03 | 0.00 0.00 | -0.77 -0.78", "O3 | -0.42 2.27 1.50 | -0.02 -0.02 0.01 | 0.00 0.00 | -1.49 -1.49", "O4 | 1.93 2.63 -1.00 | 0.00 -0.03 0.01 | 0.00 0.00 | -1.49 -1.49", "O5 | 2.10 2.46 1.47 | -0.02 0.08 0.01 | 0.01 0.00 | -1.48 -1.48", "O6 | -0.66 2.24 -0.96 | 0.00 -0.01 0.01 | 0.00 0.00 | -1.48 -1.47", "O7 | -3.21 -2.47 1.60 | -0.01 0.00 -0.01 | 0.00 0.00 | -1.42 -1.42", "O8 | -2.57 0.23 -0.42 | -0.01 0.00 0.00 | 0.00 0.00 | -1.42 -1.43", "O9 | -1.08 -0.42 2.13 | -0.11 -0.04 0.02 | 0.03 0.00 | -1.37 -1.38", "O10 | -0.63 -2.59 -0.94 | -0.01 0.00 -0.01 | 0.00 0.00 | -1.44 -1.44", "Zr1 | 0.63 -1.49 -2.31 | 0.01 0.01 0.01 | 0.00 0.00 | 2.73 2.73", "O11 | -0.54 -2.91 1.62 | 0.02 0.02 -0.01 | 0.00 0.00 | -1.40 -1.40", "O12 | 1.41 0.33 2.92 | 0.04 -0.10 -0.45 | 0.60 0.00 | -0.96 -1.31", "Zr2 | 0.45 -1.55 2.92 | 0.06 0.10 -0.06 | 0.01 0.00 | 2.73 2.72", "Zr3 | 3.25 1.29 2.83 | -0.12 -0.10 0.01 | 0.00 0.00 | 2.73 2.73", "O13 | -0.72 -2.84 4.14 | 0.00 0.00 0.01 | 0.00 0.00 | -1.38 -1.39", "O14 | 4.80 2.25 1.55 | -0.03 -0.02 -0.01 | 0.00 0.00 | -1.39 -1.39", "O15 | 2.67 0.24 4.68 | 0.03 0.04 0.13 | 0.32 0.00 | -1.18 -1.37", "Hf1 | 0.88 1.22 5.30 | 0.02 0.00 0.06 | 0.00 0.00 | 2.79 2.78"]}, "curves_in_HSE06": {"columns": "x | Q in u½Å | the cell's energy in eV above its own minimum, of Al_Hf–Mg_Hf(0) | of Al_Hf–Mg_Hf(-1). Brackets mark a point that the curve leaves out, as one charge's electrons are changing their state there or before it, and a dash one that wasn't obtained.", "points": ["-1.20 | -4.02 | 2.644 | (7.282)", "-0.92 | -3.10 | 1.438 | (5.473)", "-0.64 | -2.13 | 0.628 | 3.867", "-0.34 | -1.12 | 0.163 | 2.517", "0.00 | 0.00 | 0.000 | 1.374", "0.25 | 0.84 | 0.080 | 0.756", "0.50 | 1.68 | 0.301 | 0.327", "0.75 | 2.51 | 0.624 | 0.079", "1.00 | 3.35 | 0.980 | 0.000", "1.33 | 4.46 | (1.238) | 0.128", "1.72 | 5.77 | – | 0.585", "2.13 | 7.13 | – | 1.403", "2.54 | 8.51 | – | 2.626"]}, "host_crystal": {"primitive_cell_Å": ["0.0000 5.0511 0.0000", "-0.0077 0.0000 5.0781", "5.2654 0.0000 -0.0080"], "supercell_matrix": [[-2, 1, -1], [1, -2, -1], [-1, -2, 1]], "nearest_image_Å": 12.5, "means_over_directions_in_r²SCAN": {"optical_permittivity": 4.88, "static_permittivity": 23.6, "mean_longitudinal_optical_phonon_meV": 83}, "masses_of_one_band_and_valley_in_HSE06": {"electron": {"density_of_states": 1.8, "harmonic_mean": 1.8}, "hole": {"density_of_states": 2.5, "harmonic_mean": 1.7}}}, "notes_on_the_results": {"notes_with_values_in_HSE06_unless_they_name_another_method": ["This Al_Hf–Mg_Hf(-1) lies 0.10 eV above the lowest that was found at that charge, and so is metastable. The level between the two charges' lowest states is at 1.09 eV from the valence band's edge.", "In HSE06 part of the carrier's orbital lies far from the defect's middle, so its values may depend on the cell's size."]}, "run_times": ["HSE06 relaxation and search for lower electronic states in our DFT code, 4 runs (144 atoms): 29 to 58 s each on one H100.", "HSE06 in our DFT code: both charges' relaxations, the points of both curves, and the searches for lower electronic states (144 atoms): 241 s on one H100.", "HSE06 relaxation of the perfect supercell, and band edges in the primitive cell, in our DFT code (144 atoms): 24 s on one H200.", "HSE06 electron–phonon couplings with the band edges in our DFT code (144 atoms): 100 s on one H100.", "DD-r²SCAN in our DFT code: both charges' relaxations, the points of both curves, and the searches for lower electronic states (144 atoms): 312 s on one H100.", "DD-r²SCAN relaxation of the perfect supercell, and band edges in the primitive cell, in our DFT code (144 atoms): 24 s on one H200.", "HISS in our DFT code: both charges' relaxations, the points of both curves, and the searches for lower electronic states (144 atoms): 290 s on one H100.", "HISS relaxation of the perfect supercell, and band edges in the primitive cell, in our DFT code (144 atoms): 34 s on one H200.", "r²SCAN in our DFT code: both charges' relaxations, the points of both curves, and the searches for lower electronic states (144 atoms): 1,024 s on 32 vCPUs (AMD EPYC 9755).", "r²SCAN relaxation of the perfect supercell, and band edges in the primitive cell, in our DFT code (144 atoms): 17 s on 32 vCPUs (AMD EPYC)."]}